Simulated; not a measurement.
{"formula": "CrVO2Br2", "space_group": "Pmm2", "property": "Bader charges", "method": {"name": "r²SCAN+U+rVV10 (U = 1 eV on Cr and 1 eV on V), with Bader's analysis of the density", "program": "our DFT code", "known_error": "In our tests on over 100 crystals, our DFT code's and VASP's mean charges of an element differed by 0.01 e in the median, and by about 0.3 e at most, in perchlorates, where our DFT code's match a calculation with all the electrons."}, "notes": ["Sites are numbered by element in the order of the structure's list, and are given only where an element's atoms differ by 0.05 e or more.", "A Bader charge is not an oxidation state: in a salt it's usually smaller, and in an alloy it also counts how the atoms share the space.", "Our own script averages the atoms' charges, and gives any maximum of the density on a bond between two like atoms of a non-metal or metalloid to those atoms.", "The remaining notes are on the crystal's structure and ground state.", "In our tests on oxides, the gap in r²SCAN with a U missed measured ones by 0.5 eV on average, and was about as often too wide as too narrow.", "r²SCAN+U+rVV10 can choose the wrong magnetic order, or give one to a crystal that really has none."], "caution": "The crystal's structure or ground state is in some doubt; see the notes after the results.", "structure": {"cell": {"a": 3.352, "b": 3.821, "c": 8.313}, "sites": [["Cr", "1a", 0, 0, 0], ["V", "1d", 0.5, 0.5, 0.2063], ["O", "1b", 0, 0.5, 0.0561], ["O", "1c", 0.5, 0, 0.1445], ["Br", "1b", 0, 0.5, 0.4321], ["Br", "1c", 0.5, 0, 0.7804]], "relaxed_in": "r²SCAN+U+rVV10 (U = 1 eV on Cr and 1 eV on V)", "starting_structure": "a calculated one from the Open Quantum Materials Database"}, "values": {"mean_charges_e": {"Cr": 1.75, "V": 1.85, "O": -1.26, "Br": -0.54}, "charges_of_unlike_sites_e": {"Br1": -0.57, "Br2": -0.51}, "mean_basin_volumes_Å3": {"Cr": 8.7, "V": 8.8, "O": 12.1, "Br": 32.4}}, "ground_state": {"method": "r²SCAN+U+rVV10", "program": "our DFT code", "energy_above_hull_meV_per_atom": 43, "magnetic_order": "ferromagnetic", "kind_of_order_is_decided_in_this_method": false}, "notes_on_the_results": {"notes": ["The remaining notes are on the crystal's structure and ground state.", "The magnetic order is undecided, since the lowest states are too close to rank with confidence."]}, "run_times": {"this_property": ["Our DFT code, r²SCAN+U+rVV10 single point with Bader charges (6 atoms, 448 k-points, spin-polarised): 68 s on 4 vCPUs (Intel Xeon)."]}}